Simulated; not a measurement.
{"formula": "CsCrP2Se4S3", "space_group": "C2", "property": "altermagnetism and spin splitting", "method": {"name": "r²SCAN+rVV10", "program": "dft", "known_error": "Its classing of a given order agreed with a second analysis for all 137 antiferromagnets in our tests, so it is as sure as the calculated order and structure."}, "notes": ["The remaining notes are on the crystal's structure and ground state.", "Without a U, the gap in r²SCAN+rVV10 of a compound with moments on an open d shell can be several times too narrow.", "r²SCAN+rVV10 can choose the wrong magnetic order, or give one to a crystal that really has none."], "structure": {"cell": {"a": 8.895, "b": 9.803, "c": 6.797, "beta": 99.5}, "sites": [["Cs", "2a", 0, 0, 0], ["Cr", "2b", 0, 0.5731, 0.5], ["P", "4c", 0.1963, 0.2328, 0.5746], ["Se", "4c", 0.1529, 0.6028, 0.2187], ["Se", "4c", 0.1859, 0.7492, 0.6819], ["S", "2b", 0, 0.1036, 0.5], ["S", "4c", 0.1431, 0.4032, 0.7144]], "relaxed_in": "r²SCAN+rVV10", "starting_structure": "a calculated one from the Open Quantum Materials Database"}, "values": {"is_altermagnet": false, "largest_spin_moment_within_a_sphere_μB": 2.77}, "ground_state": {"method": "r²SCAN+rVV10", "program": "dft", "energy_above_hull_meV_per_atom": 0, "magnetic_order": "antiferromagnetic"}, "notes_on_the_results": {"notes": ["In the calculated order, spins are opposed in all of the Cr–Cr pairs at 6.62 Å and in all at 6.80 Å. The real crystal's pattern can be another.", "It isn't an altermagnet, since a translation takes one spin's atoms to the other's, which makes the two spins' bands the same at every k-point. None of the orders that were searched is one."]}}